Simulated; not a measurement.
{"formula": "CaPtF6", "space_group": "R-3", "property": "relaxed structure and formation energy", "method": {"name": "r²SCAN", "program": "our DFT code", "known_error": "On oxides and halides in our tests, it missed measured formation enthalpies by 0.07 eV per atom and volumes by 1% on average."}, "notes": ["The values with spin–orbit coupling rest on a further run, with no atom moved. All the others leave it out. In our tests on six compounds, our DFT code and VASP differed by 0.01 eV per atom on average in the coupling's effect on the formation energy.", "The hull is built from a list of measured and predicted phases of these elements, in the same method. Most of those were relaxed by a learned potential and then loosely by DFT, which in a few left the potential's cell as it was.", "In our tests the cohesive energies of 22 transition metals missed by 0.4 eV per atom on average, and a compound carries its elements' errors in proportion.", "The formation energy is relative to fcc Ca, fcc Pt and F₂ molecules.", "Our list of phases has no other structure of this formula, so none was compared.", "In our tests on compounds of Rh, Ir, Pd, Pt or Au with oxygen or a halogen, the gap in r²SCAN was typically 30 to 50% narrower than HSE06's, which may itself be too wide.", "With spin–orbit coupling a gap in r²SCAN is usually too narrow, so it needn't be nearer the real one than the gap without."], "values": {"formation_energy_eV_per_atom": -2.588, "energy_above_hull_meV_per_atom": 0, "cohesive_energy_eV_per_atom": 4.22, "band_gap_eV": 3.25, "gap_is_direct": true, "least_direct_gap_eV": 3.25, "density_g_per_cm3": 4.95, "volume_Å3_per_atom": 14.65, "magnetic_order": "none", "formation_energy_with_spin_orbit_eV_per_atom": -2.607, "band_gap_with_spin_orbit_eV": 2.99, "least_direct_gap_with_spin_orbit_eV": 3.05, "dimensions_of_bonding": 3, "is_polar": false, "nearest_neighbours_Å": {"Pt–F": 1.94, "Ca–F": 2.26}, "neighbours": {"Ca": "6 F at 2.26 Å [CaF₆ octahedron]", "Pt": "6 F at 1.94 Å [PtF₆ octahedron]", "F": "1 Pt at 1.94 Å and 1 Ca at 2.26 Å"}, "shortest_distances_of_other_pairs_Å": {"Ca–Pt": 3.9}, "lowest_mixture_of_other_formulas": [{"formula": "PtF4", "space_group": "Fdd2", "share_of_atoms": 0.625, "formation_energy_eV_per_atom": -1.44, "structure_is_from": "the Materials Project"}, {"formula": "CaF2", "space_group": "Fm-3m", "share_of_atoms": 0.375, "formation_energy_eV_per_atom": -4.245, "structure_is_from": "the Materials Project"}], "energy_above_that_mixture_meV_per_atom": -96}, "measured": ["Measured at an unlisted temperature: a = 5.240 Å and c = 14.780 Å (Wilhelm and Hoppe, Zeitschrift für anorganische und allgemeine Chemie 414, 130, 1975; COD 1536602). The relaxed volume is the same. In the measured cell, the relaxed fractional coordinates put every atom within 0.15 Å of its measured place.", "Measured: density 4.86 g/cm³ (LiSbF6 type, powder).", "Measured: volume 14.64 Å³/atom (diffraction)."], "structure": {"cell": {"a": 5.227, "c": 14.859}, "sites": [["Ca", "3a", 0, 0, 0], ["Pt", "3b", 0, 0, 0.5], ["F", "18f", 0.0328, 0.3677, 0.2437]], "relaxed_in": "r²SCAN", "before_relaxation": {"source": "a measured one from the Crystallography Open Database", "space_group": "R-3", "cell": {"a": 5.24, "c": 14.78}, "sites": [["Ca", "3a", 0, 0, 0], ["Pt", "3b", 0, 0, 0.5], ["F", "18f", 0.0183, 0.3767, 0.2367]]}}, "notes_on_the_results": {"notes": ["DFT reaches this structure both by itself and after a learned potential has taken the relaxation's first steps. No distortion of lower symmetry was looked for, except any that an order of spins or orbitals brings, so the crystal may be unstable against one.", "The relaxed crystal is itself among the listed phases, one from the Materials Project, and the Materials Project or the COD lists a sample in its space group.", "No moments survive from a start with parallel spins.", "The band gap is direct, at the zone-boundary point k = (0, 0.5, 1). The valence bands are as high at the zone-boundary point k = (0.5, 0, 0.5), to within 0.01 eV. Here k is in the reciprocal axes of the conventional cell."]}, "run_times": {"relaxation_and_ground_state": ["Our DFT code, r²SCAN single point, 4 runs (8 atoms): from 5 s (4×4×4 k-mesh) to 18 s (98 k-points, spin-polarised) on 4 vCPUs (Intel Xeon), summing to 51 s.", "Our DFT code, r²SCAN relaxation, 2 runs (8 atoms): 17 s (4×4×4 k-mesh, 4 steps) and 19 s (98 k-points, 6 steps) on 4 vCPUs.", "Our DFT code, r²SCAN single point with band energies, 3 runs (8 atoms, 98 k-points): from 6 s (bands at 15 k-points) to 9 s (bands at 92 k-points) on 4 vCPUs, summing to 23 s.", "Our DFT code, r²SCAN+SOC single point with band energies (8 atoms, 4×4×4 k-mesh, bands at 10 k-points): 26 s on 4 vCPUs (Intel Xeon).", "Our DFT code, r²SCAN+SOC single point with band energies (8 atoms, 4×4×4 k-mesh, with a search for the band edges): 17 s on 16 vCPUs (AMD EPYC).", "Together these used 14 vCPU-minutes."]}}